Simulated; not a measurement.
{"formula": "GeS2", "space_group": "Fdd2", "property": "relaxed structure and ground state", "method": {"name": "BLYP", "program": "dft", "in_general": "The crystal is relaxed with density functional theory in a plane-wave PAW code, using BLYP, a GGA functional, with spin. DFT starts from a learned potential's guess (PET-MAD or PET-OMat) where that lies near the starting structure, and from the starting structure too where the guess goes far. A few collinear magnetic orders are tried wherever a moment survives, and the relaxation keeps the starting symmetry unless such an order lowers it. All this is at 0 K, for perfectly ordered crystals, without zero-point energy, spin–orbit coupling, a Hubbard U or long-range dispersion forces."}, "structure": {"cell": {"a": 11.226, "b": 23.677, "c": 8.804}, "sites": [["Ge", "8a", 0, 0, 0], ["Ge", "16b", 0.1026, 0.1149, 0.2299], ["S", "16b", 0.0524, 0.4304, 0.3335], ["S", "16b", 0.0997, 0.3718, 0.7319], ["S", "16b", 0.09, 0.2787, 0.3905]], "relaxed_in": "BLYP", "starting_structure": "a calculated one from the Materials Project", "before_relaxation": {"space_group": "Fdd2", "cell": {"a": 11.668, "b": 22.674, "c": 7.262}, "sites": [["Ge", "8a", 0, 0, 0], ["Ge", "16b", 0.1211, 0.1128, 0.2565], ["S", "16b", 0.0483, 0.4265, 0.3112], ["S", "16b", 0.0655, 0.3714, 0.795], ["S", "16b", 0.0912, 0.2724, 0.4061]]}}, "values": {"volume_Å3_per_atom": 32.5, "density_g_per_cm3": 2.33, "formation_energy_eV_per_atom": -0.32, "band_gap_eV": 1.82, "least_direct_gap_eV": 1.85, "magnetic_order": "none"}, "notes_on_the_results": {"notes": ["Relaxed GeS₂: space group Fdd2, 18 atoms in the primitive cell, 32.50 Å³ per atom, 2.33 g/cm³", "Neighbours: Ge1 has 4 S at 2.28 Å [GeS₄ tetrahedron, angles 100 to 114°]. Ge2 has 4 S (2 at 2.28 and 2 at 2.29 Å) [GeS₄ tetrahedron, angles 102 to 114°]. S1 has 2 Ge at 2.28 Å (104° apart). S2 has 2 Ge at 2.29 Å (104° apart). S3 has 2 Ge at 2.28 Å (103° apart). The shortest Ge–Ge distance is 3.58 Å.", "DFT ends in this structure from a learned potential's guess, which lay near the starting structure.", "Formation energy: −0.320 eV per atom, from Ge (space group Fd-3m) and orthorhombic S₈ (space group Fddd).", "Magnetism: no moments survive from a start with parallel spins.", "Band gap (BLYP): 1.82 eV, indirect, from a point near k = (0.41, 0, 0) to Γ. At their nearest, the two edges' k-points lie 0.23 Å⁻¹ apart. The least direct gap is 1.85 eV, at Γ. Here k is in the reciprocal axes of the conventional cell."]}, "run_times": {"this_calculation": ["The learned potential PET-MAD, first guess at the structure, which DFT may not use (18 atoms): 12 s on 4 vCPUs (AMD EPYC).", "BLYP single point, 2 runs (18 atoms): 19 s (20 k-points, spin-polarised) and 21 s (96 k-points) on 4 vCPUs (AMD EPYC).", "BLYP relaxation, 2 runs (18 atoms): 11 s (25 k-points, 2 steps) and 27 s (20 k-points, 8 steps) on 4 vCPUs (AMD EPYC).", "BLYP single point with band energies (18 atoms, 25 k-points, bands at 36 k-points): 14 s on 16 vCPUs (Intel Xeon).", "BLYP single point with band energies (18 atoms, 25 k-points, bands at 17 k-points): 18 s on 4 vCPUs (AMD EPYC).", "Together these used 11 vCPU-minutes."]}}